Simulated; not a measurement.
{"formula": "Cs3Rb4AgF8", "space_group": "C2/m", "property": "relaxed structure and formation energy", "method": {"name": "r²SCAN", "program": "dft", "known_error": "On oxides and halides in our tests, it missed measured formation enthalpies by 0.07 eV per atom and volumes by 1% on average. Its competing phases and elements may have used any of our builds. Put on one zero, their energies agreed within 0.13 meV per atom in nine of ten, but about one magnetic run in fifty ended in another state."}, "notes": ["A learned potential took the relaxation's first steps, and DFT finished it. No distortion of lower symmetry was looked for, except any that an order of spins or orbitals brings, so the crystal may be unstable against one.", "The hull is built from a list of measured and predicted phases of these elements, in the same method. Most of those were relaxed by a learned potential and then loosely by DFT, which in a few left the potential's cell as it was.", "In our tests the cohesive energies of 22 transition metals missed by 0.4 eV per atom on average, and a compound carries its elements' errors in proportion.", "A label such as Cs1 counts that element's sites, in the structure's order.", "The formation energy is relative to bcc Cs, bcc Rb, fcc Ag and F₂ molecules.", "Our list of phases has no other structure of this formula, so none was compared.", "r²SCAN puts Cu's and Ag's filled d levels too high, so such a compound's gap is typically 1 to 2 eV too narrow, and can close."], "caution": "Some of these results are doubtful; see the notes after them.", "structure": {"cell": {"a": 14.077, "b": 8.024, "c": 7.965, "beta": 123.91}, "sites": [["Cs", "2a", 0, 0, 0], ["Cs", "4e", 0.25, 0.25, 0], ["Rb", "2c", 0, 0, 0.5], ["Rb", "2d", 0, 0.5, 0.5], ["Rb", "4f", 0.25, 0.25, 0.5], ["Ag", "2b", 0, 0.5, 0], ["F", "4i", 0.2269, 0, 0.7145], ["F", "4i", 0.2565, 0, 0.269], ["F", "8j", 0.0055, 0.2848, 0.2312]], "relaxed_in": "r²SCAN", "before_relaxation": {"source": "a calculated one from the Alexandria database", "space_group": "C2/m", "cell": {"a": 14.406, "b": 8.141, "c": 8.092, "beta": 123.6}, "sites": [["Cs", "2a", 0, 0, 0], ["Cs", "4e", 0.25, 0.25, 0], ["Rb", "2c", 0, 0, 0.5], ["Rb", "2d", 0, 0.5, 0.5], ["Rb", "4f", 0.25, 0.25, 0.5], ["Ag", "2b", 0, 0.5, 0], ["F", "4i", 0.2223, 0, 0.711], ["F", "4i", 0.2556, 0, 0.267], ["F", "8j", 0.0044, 0.2836, 0.2305]]}}, "values": {"formation_energy_eV_per_atom": -2.607, "energy_above_hull_meV_per_atom": 53, "cohesive_energy_eV_per_atom": 3.54, "band_gap_eV": 3.53, "density_g_per_cm3": 4.45, "volume_Å3_per_atom": 23.33, "magnetic_order": "none", "dimensions_of_bonding": 3, "is_polar": false, "nearest_neighbours_Å": {"Ag–F": 2.49, "Rb–F": 2.65, "Cs–F": 2.9}, "neighbours": {"Cs1 and Cs2": "6 F at 2.90 to 3.00 Å [CsF₆ octahedron, angles 76 to 104°]", "Rb1": "6 F (2 at 2.65 and 4 at 3.16 Å, the nearest two 180° apart) [RbF₆ octahedron, uneven bonds]", "Rb2 and Rb3": "6 F at 2.76 to 2.88 Å [RbF₆ octahedron, angles 77 to 103°]", "Ag": "4 F at 2.49 Å [AgF₄ square]", "F1": "3 Rb (1 at 2.65 and 2 at 2.77 Å) and 2 Cs at 2.91 Å", "F2": "3 Rb (2 at 2.76 and 1 at 2.85 Å) and 3 Cs (2 at 2.90 and 1 at 3.00 Å)", "F3": "1 Ag at 2.49 Å, 3 Rb (1 at 2.78, 1 at 2.88 and 1 at 3.16 Å) and 2 Cs at 2.91 and 3.00 Å"}, "shortest_distances_of_other_pairs_Å": {"Cs–Rb": 3.98, "Rb–Ag": 3.98}, "lowest_mixture_of_other_formulas": [{"formula": "RbF", "space_group": "Fm-3m", "share_of_atoms": 0.5, "formation_energy_eV_per_atom": -2.87, "structure_is_from": "the Materials Project"}, {"formula": "CsF", "space_group": "Fm-3m", "share_of_atoms": 0.292, "formation_energy_eV_per_atom": -2.856, "structure_is_from": "the Materials Project"}, {"formula": "Cs2AgF4", "space_group": "Cmce", "share_of_atoms": 0.146, "formation_energy_eV_per_atom": -2.323, "structure_is_from": "the Materials Project"}, {"formula": "Ag2F", "space_group": "P-3m1", "share_of_atoms": 0.062, "formation_energy_eV_per_atom": -0.847, "structure_is_from": "the Materials Project"}], "energy_above_that_mixture_meV_per_atom": 53}, "notes_on_the_results": {"notes": ["No moments survive from a start with parallel spins.", "Whether the band gap is direct is left open, since the calculated cell is nearly 4 copies of a smaller one, whose bands it folds together."]}, "run_times": {"relaxation_and_ground_state": ["The learned potential PET-MAD, first guess at the structure, which DFT may not use (16 atoms): 10 s on 4 vCPUs (Intel Xeon).", "r²SCAN single point (16 atoms, 3×3×3 k-mesh, spin-polarised): 26 s on 4 vCPUs (Intel Xeon).", "r²SCAN single point (16 atoms, 120 k-points): 12 s on 16 vCPUs (Intel Xeon).", "r²SCAN relaxation (16 atoms, 3×3×3 k-mesh, 4 steps): 13 s on 16 vCPUs (Intel Xeon).", "r²SCAN single point with band energies, 2 runs (16 atoms, 3×3×3 k-mesh): 9 s (bands at 42 k-points) and 13 s (bands at 66 k-points) on 16 vCPUs (Intel Xeon).", "Together these used 15 vCPU-minutes."]}}